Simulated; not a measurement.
{"formula": "SrLa5N6", "space_group": "C2/m", "property": "electric field gradients and quadrupole couplings", "method": {"name": "r²SCAN", "program": "dft", "known_error": "In our tests on 74 crystals, 83 quadrupole couplings of various elements lay typically 10% from the measured ones, and within 25% four times in five, though small ones can be far off."}, "notes": ["The gradients are for atoms at rest. Vzz is the tensor's principal value of largest size. A coupling is the size of eQVzz/h, for the isotope's tabulated quadrupole moment Q (Stone, IAEA, INDC(NDS)-0833, 2021). A site's number counts its element's sites in the structure's order."], "caution": "Some of these results are doubtful; see the notes after them.", "structure": {"cell": {"a": 6.501, "b": 11.184, "c": 6.496, "beta": 110.04}, "sites": [["Sr", "2a", 0, 0, 0], ["La", "2d", 0, 0.5, 0.5], ["La", "4g", 0, 0.333, 0], ["La", "4h", 0, 0.1671, 0.5], ["N", "4i", 0.2646, 0, 0.743], ["N", "8j", 0.2393, 0.3249, 0.7437]], "relaxed_in": "r²SCAN", "starting_structure": "a calculated one from the Alexandria database"}, "values": {"sites": {"Sr": {"Vzz_1e21_V_per_m2": 1.12, "asymmetry": 0.32, "isotope": "87Sr", "quadrupole_coupling_size_MHz": 8.26, "highest_NQR_line_MHz": 1.37}, "La1": {"Vzz_1e21_V_per_m2": 11.5, "asymmetry": 0.74, "isotope": "139La", "quadrupole_coupling_size_MHz": 57.4, "highest_NQR_line_MHz": 11.6}, "La2": {"Vzz_1e21_V_per_m2": -4.48, "asymmetry": 0.05, "isotope": "139La", "quadrupole_coupling_size_MHz": 22.3, "highest_NQR_line_MHz": 4.78}, "La3": {"Vzz_1e21_V_per_m2": 5.51, "asymmetry": 0.75, "isotope": "139La", "quadrupole_coupling_size_MHz": 27.5, "highest_NQR_line_MHz": 5.53}, "N1": {"Vzz_1e21_V_per_m2": 0.45, "asymmetry": 0.71, "Vzz_axis": "at 85° to its shortest bond (to La)", "isotope": "14N", "quadrupole_coupling_size_MHz": 0.223, "highest_NQR_line_MHz": 0.207}, "N2": {"Vzz_1e21_V_per_m2": 0.44, "asymmetry": 0.51, "Vzz_axis": "at 57° to its shortest bond (to La)", "isotope": "14N", "quadrupole_coupling_size_MHz": 0.216, "highest_NQR_line_MHz": 0.189}}}, "ground_state": {"method": "r²SCAN", "program": "dft", "energy_above_hull_meV_per_atom": 50, "magnetic_order": "none"}, "notes_on_the_results": {"notes": ["At N1, a coarser mesh of k-points changes the gradient by 13%.", "At N2, a coarser mesh of k-points changes the gradient by 8%.", "By Löwdin's projections, N1's p orbital along the axis of Vzz holds 1.35 electrons, and the two across it 1.38 each on average; N2's p orbital along the axis of Vzz holds 1.36 electrons, and the two across it 1.38 each on average. These counts move charge from anions to cations, so they compare only between sites with like neighbours, and to about 0.03 electron. In our tests an imbalance of under 0.2 electron followed the gradient poorly.", "At Sr, La1, La2 and La3, a coarser mesh of k-points may change the gradient by up to a quarter, or by 0.04 × 10²¹ V/m² where it is small.", "The remaining notes are on the crystal's structure and ground state.", "The ground state's Fermi level lies about 0.3 eV below a gap of about 0.7 eV, with 1 hole between them for every 12 atoms."]}, "run_times": {"this_property": ["r²SCAN single point with electric field gradients, 2 runs (12 atoms): 13 s (448 k-points) and 19 s (840 k-points) on 16 vCPUs (AMD EPYC).", "r²SCAN single point (12 atoms, 448 k-points): 18 s on 16 vCPUs (AMD EPYC).", "Together these used 13 vCPU-minutes."]}}